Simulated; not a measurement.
{"formula": "Co8RhS8", "space_group": "Fm-3m", "property": "surface energy and work function", "of": {"face": "(1 1 1)", "termination": "half a plane of Rh, with Co at 0.69 Å beneath it as cut"}, "method": {"name": "r²SCAN on a slab", "program": "dft"}, "notes": ["The cut leaves half of one plane on each side, and a face that ends in a whole plane can have very different values.", "The cut breaks 7.2 Rh–S (2.40 Å) and 4.8 Co–S (2.11 Å) bonds per nm², for the two new faces together.", "The slab is bare and stoichiometric. A learned potential (PET-OMat) chose its cut and starting positions, from which r²SCAN relaxed it.", "The remaining notes are on the crystal's structure and ground state.", "r²SCAN puts the magnetic metals Cr, Fe and Co too low in energy beside many of their compounds, so this crystal's energy above the hull may be too high."], "caution": "Some of these results are doubtful; see the notes after them.", "structure": {"cell": {"a": 9.83}, "sites": [["Co", "32f", 0.3739, 0.3739, 0.3739], ["Rh", "4a", 0, 0, 0], ["S", "8c", 0.25, 0.25, 0.25], ["S", "24e", 0.2438, 0, 0]], "relaxed_in": "r²SCAN", "starting_structure": "a calculated one from the Materials Project", "slab": {"atoms": 68, "thickness_A": 11.4, "surface_cell": {"a": 6.95, "b": 12.04, "gamma": 89.9}}}, "values": {"surface_energy_J_per_m2": null, "work_function_eV": null}, "ground_state": {"method": "r²SCAN", "program": "dft", "energy_above_hull_meV_per_atom": 12, "magnetic_order": "antiferromagnetic", "kind_of_order_is_decided_in_this_method": false}, "notes_on_the_results": {"notes": ["Those differ slightly, which adds to the error of any difference between the runs, and can by itself fail a check.", "The slab, or the cell that it's set against, may not have kept the crystal's state of spins and orbitals. So its figures are unreliable, and none is given as a value.", "The remaining notes are on the crystal's structure and ground state.", "The magnetic order is undecided, since the lowest states are too close to rank with confidence. DFT often gives a metal weak moments that the real one lacks, so this one's may not be real."], "on_the_method": {"known_error": "None applies, since it gives no value."}}, "run_times": {"this_property": ["The learned potential PET-OMat, first guess at the structure, which DFT may not use (17 atoms): 11 s on 4 vCPUs (Intel Xeon).", "The learned potential PET-OMat, screening and relaxations of candidate slabs, 4 runs: from 50 s (at most 96 atoms, 1 face) to 2.5 min (at most 96 atoms, 6 faces) on 16 vCPUs, summing to 7.2 min.", "r²SCAN relaxation in a fixed cell, 3 runs (spin-polarised, cell with vacuum): from 3.1 min (51 atoms, 24 k-points, 6 steps) to 16 min (51 atoms, 36 k-points, 9 steps) on 16 vCPUs (AMD EPYC), summing to 29 min.", "r²SCAN single point, 8 runs (spin-polarised): from 1.8 min (17 atoms, 896 k-points) to 11 min (68 atoms, 40 k-points, cell with vacuum) on 16 vCPUs, summing to 41 min.", "r²SCAN relaxation in a fixed cell, with its SCF unconverged (34 atoms, 36 k-points, spin-polarised, cell with vacuum): 15 min on 16 vCPUs (AMD EPYC).", "r²SCAN relaxation in a fixed cell (34 atoms, 36 k-points, spin-polarised, cell with vacuum, 5 steps): 33 min on 32 vCPUs (AMD EPYC).", "Together these used 42 vCPU-hours.", "These runs were for 4 cuts of its faces together."]}}